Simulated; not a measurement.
{"formula": "MnAl2TeO8", "space_group": "Cmmm", "property": "magnetocrystalline anisotropy and orbital moments", "method": {"name": "r²SCAN with spin–orbit coupling, in the projected form, by second variation", "program": "dft", "known_error": "On insulators with first-row d³ or high-spin d⁵ ions in our tests, it missed the measured anisotropy by up to 0.35 meV per magnetic atom. On eight of those in the DFT code, second variation missed by up to 0.13 meV, which was half of that crystal's measured value, and gave the wrong sign for one with a tiny anisotropy. r²SCAN has no unique form for spins that can tilt. On 60 random magnets with small cells, in the DFT code but with older PAW data and coarser k-meshes, the spin–orbit part in its multicollinear form, which we trust less, differed from the projected form's by a median of 21%, and had the other sign for 6. In the projected form, second variation came within 10% of self-consistent runs for 56 of the 58 of those that had both."}, "notes": ["These values belong to the calculated collinear order, which may well not be the real one, and another order would have others.", "In the calculated order, spins are opposed in half of the Mn–Mn pairs at 4.45 Å and in all at 5.83 Å. The real crystal's pattern can be another.", "The anisotropy is for 0 K, and includes the dipolar energy. We haven't tested the orbital moments against measurements.", "An element's sites are numbered as they come in the structure.", "The remaining notes are on the crystal's structure and ground state.", "In our tests on oxides, the gap in r²SCAN with a U missed measured ones by 0.5 eV on average, and was about as often too wide as too narrow.", "r²SCAN+U can choose the wrong magnetic order, or give one to a crystal that really has none."], "caution": "Some of these results are doubtful; see the notes after them.", "values": {"anisotropy_constant_MJ_per_m3": 0.11, "anisotropy_energy_meV_per_magnetic_atom": 0.08, "easy_axis": "[0.17 1 0]", "hard_axis": "c", "direction_is_clear_of_the_known_error": false, "orbital_moments_μB": {"spins along [0.17 1 0]": {"Mn": -0.015}, "spins along [1 −0.16 0]": {"Mn": -0.019}}}, "structure": {"cell": {"a": 6.172, "b": 6.412, "c": 5.829}, "sites": [["Mn", "2a", 0, 0, 0], ["Al", "4l", 0, 0.5, 0.2395], ["Te", "2d", 0, 0, 0.5], ["O", "4g", 0.3037, 0, 0], ["O", "4h", 0.3097, 0, 0.5], ["O", "8n", 0, 0.1951, 0.2498]], "relaxed_in": "r²SCAN+U (U = 1.7 eV on Mn)", "starting_structure": "a calculated one from the Alexandria database"}, "ground_state": {"method": "r²SCAN+U", "program": "dft", "energy_above_hull_meV_per_atom": 40, "magnetic_order": "antiferromagnetic"}, "notes_on_the_results": {"notes": ["Spin–orbit coupling is added to the collinear state by second variation. In r²SCAN the spin moments within atomic spheres are Mn ±2.49, O1 ±0.04 μB. This calculation leaves out the U, so its moments and gap differ from the ground state's. Without spin–orbit coupling, and on a rough k-mesh, the gap is about 1.7 eV.", "The easiest direction comes out as [0.17 1 0]. Spins along [1 −0.16 0] cost 0.080 meV per magnetic atom more, and along c, the hardest, 0.151. The barrier between the first two is K = 0.112 MJ/m³. In our tests on insulators semilocal functionals have missed by as much as this K, so which direction is easiest is in some doubt. The order has less symmetry than the crystal, and this is for the domain whose spins are reversed by the shortest step along [1 −1 0] and kept by that along [110].", "In meV per magnetic atom, the energy along [1 −0.16 0] less that along [0.17 1 0] is made of +0.075 from spin–orbit coupling in second variation and +0.005 from the dipolar fields between the atoms (without a sample's shape). Half the change in each element's spin–orbit energy is Mn +0.060, Al +0.000, Te +0.005, O +0.009. That splits what two elements cause together equally between them, and would add up to the first part if second order were exact.", "Orbital moments are means over a site's atoms, projected on orthogonalised (Löwdin) atomic orbitals, in second variation, and positive where parallel to the atom's spin.", "The dipolar part is summed over the spin density of the run without spin–orbit coupling. It leaves out each atom's field on itself, taking an atom to be all the points that lie nearest to it. With touching spheres as the atoms, it would be +0.011 meV per magnetic atom, in place of +0.005.", "In its projected form, r²SCAN sees the spin density only along the direction that is being tested, so a tilt of the spins away from that direction has no exchange field.", "The finest k-mesh has 360 points, with a smearing of 0.05 eV. The directions are compared by their free energies at that smearing. The PAW data and the cutoff, of 594 eV, are the defaults of the DFT code."]}, "run_times": {"this_property": ["r²SCAN single point (24 atoms, 45 k-points, spin-polarised): 22 s on 4 vCPUs (Intel Xeon).", "NumPy and SciPy, dipolar sum over the spin density: 18 s on 4 vCPUs (Intel Xeon).", "r²SCAN single point with force-theorem magnetic anisotropy, continued from the converged state (24 atoms, 45 k-points, 360-point k-mesh for the non-self-consistent bands, spin-polarised): 4.5 min on 4 vCPUs (Intel Xeon).", "Together these used 21 vCPU-minutes."]}}